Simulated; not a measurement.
{"formula": "La3(TeO6)(BO3)", "space_group": "P6_3", "property": "refractive index and optical absorption", "method": {"name": "r²SCAN by independent particles, moved to HSE06's gap, without excitons, local fields, phonons or spin–orbit coupling", "program": "dft", "known_error": "In our tests on 54 crystals with direct gaps over 1.2 eV, it missed the refractive index measured below the gap by 3% on average, while Abbe numbers were about a quarter too high, and absorption near the edge was often only half the measured."}, "notes": ["If p, d or f levels of Te form a band edge, spin–orbit coupling mixes them, which can brighten a weak or forbidden transition, though not one that parity forbids. r²SCAN misplaces the f levels of La, so the transitions from or to them are unreliable.", "The remaining notes are on the crystal's structure and ground state.", "The gap in r²SCAN is typically 20 to 30% too narrow, by our tests."], "values": {"refractive_index_at_long_wavelengths": 1.89, "electronic_permittivity": 3.58, "refractive_index_at_589_nm": 1.92, "birefringence_at_long_wavelengths": 0.0, "birefringence_at_589_nm": 0.001, "abbe_number": 48, "onset_of_direct_absorption_at_1_per_μm_eV": 5.73, "onset_above_band_gap_eV": 0.23, "onset_of_direct_absorption_at_10_per_μm_eV": 6.07, "direct_absorption_at_589_nm_per_μm": 0, "efficiency_of_an_ideal_solar_cell_0.5_μm_thick_by_direct_absorption_percent": 0.0}, "structure": {"cell": {"a": 8.929, "c": 5.685}, "sites": [["La", "6c", 0.0729, 0.3523, 0], ["B", "2a", 0, 0, 0.334], ["Te", "2b", "1/3", "2/3", 0.4588], ["O", "6c", 0.0393, 0.1697, 0.3414], ["O", "6c", 0.1365, 0.605, 0.25], ["O", "6c", 0.2236, 0.7579, 0.6541]], "relaxed_in": "r²SCAN", "starting_structure": "a guess, made by putting other elements into another crystal's structure, and relaxing or resizing it with learned potentials"}, "ground_state": {"method": "r²SCAN", "program": "dft", "energy_above_hull_meV_per_atom": 0, "magnetic_order": "none"}, "notes_on_the_results": {"notes": ["Every transition is moved up by 1.18 eV, which makes the least direct gap 5.56 eV, as in HSE06. The band gap in HSE06 is 5.50 eV, and without phonons nothing is absorbed between the two.", "The transition across r²SCAN's least direct gap, at Γ, is forbidden or nearly so: its Kane energy 2|p|²/m is under 0.01 eV. The first transition at that point whose mean Kane energy is 1 eV or more lies 0.51 eV higher.", "Up to 13 eV, the mean ε₂, smoothed, has a peak of 7.3 at 10.4 eV.", "The onsets share the error of HSE06's gap. In our tests on crystals other than halides to which it gave 4 to 6 eV, HSE06 missed 14 measured band gaps by 0.4 eV on average, nearly always too narrow, and 28 edges of absorption by as much, either way."]}, "run_times": {"this_property": ["HSE06 single point with band energies (28 atoms, 36 k-points, bands at 3 k-points): 57 s on 16 vCPUs (AMD EPYC).", "r²SCAN single point with independent-particle optics, 2 runs (28 atoms, 80 k-points): 59 s (1 k-point for the optics, 121 empty bands) and 24 min (156 empty bands) on 4 vCPUs (AMD EPYC).", "Together these used 1.9 vCPU-hours."]}}